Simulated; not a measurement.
{"formula": "C8H6Cl2CuN2", "space_group": "C2/m", "property": "electric field gradients and quadrupole couplings", "method": {"name": "r²SCAN+rVV10", "program": "dft", "known_error": "In our tests on 74 crystals, none a known magnet or with a U, 83 quadrupole couplings lay typically 10% from the measured ones, but small ones can be far off, and in four salts with nearly degenerate d orbitals Fe's Mössbauer splittings were mostly 1.6 to 3 times too large."}, "notes": ["The gradients are for atoms at rest. Vzz is the tensor's principal value of largest size. A coupling is the size of eQVzz/h, for the isotope's tabulated quadrupole moment Q (Stone, IAEA, INDC(NDS)-0833, 2021). A site's number counts its element's sites in the structure's order.", "The gradients are those of the magnetic state, whose order, uneven filling of the orbitals or slight distortion can give a site a gradient or an asymmetry that the structure's symmetry forbids. Where it makes a site's atoms differ, the largest is given. An NQR line leaves out the hyperfine field of that order, which would split it.", "Our tests had no ²H, and no ¹⁴N in a molecule. Where water or a CH₃, NH₃ or NH₄ group turns, a measured coupling is an average, and can be far smaller.", "The remaining notes are on the crystal's structure and ground state.", "r²SCAN binds monovalent Cu in halides too weakly against divalent Cu and the metal, by 0.3 to 0.5 eV for each Cu atom in our tests against measurement. So it makes the real CuCl, CuBr and CuI unstable, and halides with less Cu too stable.", "Without a U, the gap in r²SCAN+rVV10 of a compound with moments on an open d shell can be several times too narrow.", "r²SCAN+rVV10 can choose the wrong magnetic order, or give one to a crystal that really has none."], "caution": "Some of these results are doubtful; see the notes after them.", "values": {"sites": {"Cu": {"Vzz_1e21_V_per_m2": -10.5, "asymmetry": 0.36, "Vzz_axis": "at 88° to its shortest bond (to N)", "isotope": "63Cu", "quadrupole_coupling_size_MHz": 55.6, "highest_NQR_line_MHz": 28.4}, "C1": {"Vzz_1e21_V_per_m2": -2.44, "asymmetry": 0.61}, "C2": {"Vzz_1e21_V_per_m2": 2.63, "asymmetry": 0.46}, "C3": {"Vzz_1e21_V_per_m2": 3.33, "asymmetry": 0.84}, "C4": {"Vzz_1e21_V_per_m2": 3.81, "asymmetry": 0.15}, "N": {"Vzz_1e21_V_per_m2": -6.05, "asymmetry": 0.38, "isotope": "14N", "quadrupole_coupling_size_MHz": 2.99, "highest_NQR_line_MHz": 2.53}, "H1": {"Vzz_1e21_V_per_m2": 2.97, "asymmetry": 0.07, "isotope": "2H", "quadrupole_coupling_size_MHz": 0.205, "highest_NQR_line_MHz": 0.158}, "H2": {"Vzz_1e21_V_per_m2": 2.69, "asymmetry": 0.06, "isotope": "2H", "quadrupole_coupling_size_MHz": 0.186, "highest_NQR_line_MHz": 0.142}, "H3": {"Vzz_1e21_V_per_m2": 2.76, "asymmetry": 0.04, "isotope": "2H", "quadrupole_coupling_size_MHz": 0.191, "highest_NQR_line_MHz": 0.145}, "Cl1": {"Vzz_1e21_V_per_m2": 11.0, "asymmetry": 0.75, "isotope": "35Cl", "quadrupole_coupling_size_MHz": 21.6, "highest_NQR_line_MHz": 11.8}, "Cl2": {"Vzz_1e21_V_per_m2": 14.8, "asymmetry": 0.26, "isotope": "35Cl", "quadrupole_coupling_size_MHz": 29.2, "highest_NQR_line_MHz": 14.7}}}, "structure": {"cell": {"a": 12.676, "b": 6.903, "c": 9.74, "beta": 106.98}, "sites": [["Cu", "4i", 0.0436, 0, 0.3444], ["C", "8j", 0.0241, 0.3961, 0.7785], ["C", "8j", 0.0896, 0.2974, 0.8993], ["C", "8j", 0.1097, 0.3981, 0.4388], ["C", "8j", 0.151, 0.3982, 0.0167], ["N", "8j", 0.0423, 0.2969, 0.3351], ["H", "8j", 0.0878, 0.1408, 0.9001], ["H", "8j", 0.1643, 0.3211, 0.5285], ["H", "8j", 0.1981, 0.3203, 0.1113], ["Cl", "4i", 0.1314, 0, 0.6287], ["Cl", "4i", 0.1843, 0, 0.2479]], "relaxed_in": "r²SCAN+rVV10", "starting_structure": "a measured one from the Crystallography Open Database"}, "ground_state": {"method": "r²SCAN+rVV10", "program": "dft", "energy_above_hull_meV_per_atom": 249, "magnetic_order": "antiferromagnetic"}, "notes_on_the_results": {"notes": ["By Löwdin's projections, Cu's d orbitals hold 9.39 electrons, and dxy + dx²−y² − (dxz + dyz)/2 − dz² is −0.52, with z along the axis of Vzz. These counts move charge from anions to cations, so they compare only between sites with like neighbours, and to about 0.03 electron. A positive imbalance makes Vzz more positive, but uneven p orbitals, which aren't counted, often outweigh it.", "Where the asymmetry is near 1, Vzz's sign and axis say little."]}, "run_times": {"this_property": ["r²SCAN+rVV10 single point with electric field gradients (76 atoms, 60 k-points, spin-polarised): 1.8 min on 16 vCPUs (AMD EPYC).", "r²SCAN+rVV10 single point (76 atoms, 60 k-points, spin-polarised): 2.2 min on 16 vCPUs (AMD EPYC).", "Together these used 63 vCPU-minutes."]}}